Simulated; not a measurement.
{"formula": "ZrSnS3", "space_group": "Pnma", "property": "phonon spectrum", "method": {"name": "harmonic phonons by finite displacements in r²SCAN+rVV10", "program": "The DFT code for the forces and phonopy 4.13 for the interpolation, with our own scripts for the force constants and sums", "known_error": "In our tests of r²SCAN on insulators without moments, the highest optical frequency at Γ, without any longitudinal shift, was typically 1.3% from the measured one (91 crystals) and the entropy at 298 K 1.2% (62), with nine in ten within about 6 and 4%, but one soft polar mode was 30% too low."}, "notes": ["The force constants are from frozen waves at 12 distinct wavevectors, on a superlattice that is at least 14 Å across.", "The LO–TO splitting is from Born charges and ε∞ found by perturbation theory with r²SCAN.", "The optical frequencies at Γ are without the shift of the longitudinal modes.", "The sums over the modes are given whether or not the crystal survives to each temperature, and leave out anharmonicity and thermal expansion.", "An instability between the calculated wavevectors could be missed, as could a weak one to a uniform strain.", "The Debye temperature is that of a Debye spectrum with the same mean frequency, and can lie far from the usual one, which rests on the sound waves.", "The dispersion's lines are in the reciprocal axes of the conventional cell, and run from Γ up to the wave that doubles the primitive cell. A point with * is interpolated, which is least sure for the lowest branches, and can make a real mode imaginary. At ζ = 0 the longitudinal modes have their shift for that direction.", "Wavevectors q are in the reciprocal axes of the conventional cell.", "The values leave out spin–orbit coupling.", "The remaining notes are on the crystal's structure and ground state.", "The gap in r²SCAN+rVV10 is typically 20 to 30% too narrow, by our tests."], "structure": {"cell": {"a": 9.303, "b": 3.728, "c": 13.83}, "sites": [["Zr", "4c", 0.1622, 0.25, 0.0484], ["Sn", "4c", 0.0445, 0.25, 0.6715], ["S", "4c", 0.0113, 0.25, 0.8921], ["S", "4c", 0.1702, 0.25, 0.4928], ["S", "4c", 0.2719, 0.25, 0.2167]], "relaxed_in": "r²SCAN+rVV10", "starting_structure": "a measured one from the Crystallography Open Database"}, "values": {"has_imaginary_modes": false, "highest_frequency_cm-1": 339, "optical_frequencies_at_gamma_cm-1": [33, 35, 39, 43, 51, 51, 55, 58, 64, 67, 71, 73, 75, 77, 83, 84, 86, 118, 120, 160, 162, 172, 172, 187, 193, 195, 195, 202, 212, 224, 224, 226, 227, 240, 241, 242, 244, 250, 250, 256, 261, 264, 265, 268, 285, 289, 289, 295, 304, 306, 311, 315, 324, 325, 330, 337, 337], "highest_longitudinal_frequency_at_gamma_cm-1": 339, "frequencies_at_zone_boundary_cm-1": {"q = (0, 0, 1/2)": [22, 22, 24, 24, 34, 34, 44, 44, 54, 54, 63, 63, 72, 72, 74, 74, 83, 83, 84, 84, 122, 122, 160, 160, 172, 172, 193, 193, 195, 195, 210, 210, 224, 224, 227, 227, 241, 241, 248, 248, 250, 250, 260, 260, 263, 263, 274, 274, 290, 290, 302, 302, 313, 313, 326, 326, 331, 331, 337, 337], "q = (1/2, 0, 0)": [31, 31, 38, 38, 38, 38, 48, 48, 49, 49, 63, 63, 66, 66, 72, 72, 82, 82, 82, 82, 122, 122, 154, 154, 175, 175, 191, 191, 198, 198, 199, 199, 225, 225, 226, 226, 245, 245, 247, 247, 250, 250, 262, 262, 273, 273, 277, 277, 293, 293, 298, 298, 317, 317, 327, 327, 330, 330, 334, 334], "q = (1/2, 0, 1/2)": [33, 33, 34, 34, 38, 38, 48, 48, 48, 48, 65, 65, 71, 71, 72, 72, 80, 80, 82, 82, 120, 120, 155, 155, 175, 175, 191, 191, 195, 195, 201, 201, 225, 225, 226, 226, 245, 245, 247, 247, 253, 253, 259, 259, 275, 275, 276, 276, 293, 293, 300, 300, 312, 312, 327, 327, 328, 328, 336, 336], "q = (0, 1/2, 0)": [47, 47, 51, 51, 69, 69, 76, 76, 83, 83, 83, 83, 89, 89, 91, 91, 126, 126, 128, 128, 177, 177, 179, 179, 188, 188, 189, 189, 214, 214, 228, 228, 239, 239, 241, 241, 247, 247, 247, 247, 258, 258, 266, 266, 272, 272, 278, 278, 285, 285, 287, 287, 302, 302, 310, 310, 326, 326, 329, 329], "q = (0, 1/2, 1/2)": [47, 47, 51, 51, 69, 69, 76, 76, 83, 83, 84, 84, 88, 88, 91, 91, 127, 127, 127, 127, 177, 177, 178, 178, 188, 188, 189, 189, 214, 214, 226, 226, 241, 241, 243, 243, 244, 244, 248, 248, 260, 260, 264, 264, 273, 273, 276, 276, 285, 285, 287, 287, 302, 302, 310, 310, 326, 326, 329, 329], "q = (1/2, 1/2, 0)": [49, 49, 49, 49, 73, 73, 73, 73, 85, 85, 85, 85, 90, 90, 90, 90, 126, 126, 126, 126, 178, 178, 178, 178, 189, 189, 189, 189, 220, 220, 220, 220, 241, 241, 241, 241, 248, 248, 248, 248, 264, 264, 264, 264, 274, 274, 274, 274, 287, 287, 287, 287, 306, 306, 306, 306, 326, 326, 326, 326], "q = (1/2, 1/2, 1/2)": [49, 49, 49, 49, 73, 73, 73, 73, 85, 85, 85, 85, 90, 90, 90, 90, 126, 126, 126, 126, 177, 177, 177, 177, 189, 189, 189, 189, 220, 220, 220, 220, 243, 243, 243, 243, 246, 246, 246, 246, 264, 264, 264, 264, 274, 274, 274, 274, 287, 287, 287, 287, 306, 306, 306, 306, 326, 326, 326, 326]}, "dispersion_cm-1": {"(ζ, 0, 0)": {"ζ = 0": [0, 0, 0, 33, 35, 39, 43, 51, 51, 55, 58, 64, 67, 71, 73, 77, 79, 83, 84, 86, 120, 120, 160, 162, 172, 172, 189, 193, 195, 195, 202, 212, 224, 224, 226, 227, 240, 241, 242, 250, 250, 256, 261, 264, 265, 267, 276, 285, 289, 295, 304, 306, 311, 315, 324, 325, 330, 332, 337, 337], "ζ = 1/4*": [18, 23, 27, 33, 37, 38, 47, 50, 50, 53, 61, 61, 70, 70, 72, 73, 82, 82, 83, 83, 120, 122, 156, 158, 173, 173, 192, 193, 193, 195, 201, 208, 224, 225, 226, 227, 242, 243, 244, 249, 249, 255, 262, 263, 268, 271, 276, 283, 290, 293, 297, 307, 313, 321, 322, 325, 329, 333, 336, 336], "ζ = 1/2": [31, 31, 38, 38, 38, 38, 48, 48, 49, 49, 63, 63, 66, 66, 72, 72, 82, 82, 82, 82, 122, 122, 154, 154, 175, 175, 191, 191, 198, 198, 199, 199, 225, 225, 226, 226, 245, 245, 247, 247, 250, 250, 262, 262, 273, 273, 277, 277, 293, 293, 298, 298, 317, 317, 327, 327, 330, 330, 334, 334]}, "(0, ζ, 0)": {"ζ = 0": [0, 0, 0, 33, 35, 39, 43, 51, 51, 55, 58, 64, 67, 71, 73, 75, 77, 83, 84, 86, 118, 120, 160, 162, 172, 187, 193, 195, 195, 202, 212, 221, 224, 226, 227, 237, 240, 242, 244, 250, 250, 256, 261, 264, 265, 268, 285, 289, 289, 295, 304, 306, 311, 315, 321, 324, 325, 330, 337, 337], "ζ = 1/4": [36, 42, 42, 45, 54, 54, 63, 67, 69, 73, 73, 74, 85, 85, 88, 94, 111, 113, 130, 133, 149, 151, 157, 158, 179, 184, 191, 194, 219, 221, 228, 232, 236, 238, 240, 247, 249, 251, 252, 252, 253, 253, 257, 262, 266, 275, 275, 284, 290, 292, 293, 293, 303, 306, 314, 318, 324, 325, 328, 331], "ζ = 1/2": [47, 47, 51, 51, 69, 69, 76, 76, 83, 83, 83, 83, 89, 89, 91, 91, 126, 126, 128, 128, 177, 177, 179, 179, 188, 188, 189, 189, 214, 214, 228, 228, 239, 239, 241, 241, 247, 247, 247, 247, 258, 258, 266, 266, 272, 272, 278, 278, 285, 285, 287, 287, 302, 302, 310, 310, 326, 326, 329, 329]}, "(0, 0, ζ)": {"ζ = 0": [0, 0, 0, 33, 36, 39, 43, 51, 51, 55, 64, 67, 71, 72, 73, 75, 77, 83, 84, 86, 118, 125, 160, 162, 172, 172, 187, 195, 195, 202, 204, 212, 224, 224, 226, 227, 241, 242, 244, 250, 250, 253, 256, 261, 264, 265, 268, 285, 289, 289, 296, 304, 311, 315, 323, 325, 330, 337, 337, 339], "ζ = 1/4*": [12, 13, 19, 30, 32, 39, 44, 49, 52, 55, 64, 64, 71, 71, 72, 76, 80, 83, 84, 85, 119, 124, 160, 161, 172, 172, 189, 195, 195, 198, 207, 211, 224, 224, 226, 227, 241, 241, 245, 250, 250, 251, 258, 261, 264, 264, 270, 280, 289, 291, 298, 303, 312, 315, 324, 326, 330, 335, 337, 338], "ζ = 1/2": [22, 22, 24, 24, 34, 34, 44, 44, 54, 54, 63, 63, 72, 72, 74, 74, 83, 83, 84, 84, 122, 122, 160, 160, 172, 172, 193, 193, 195, 195, 210, 210, 224, 224, 227, 227, 241, 241, 248, 248, 250, 250, 260, 260, 263, 263, 274, 274, 290, 290, 302, 302, 313, 313, 326, 326, 331, 331, 337, 337]}}, "density_of_states": {"bin_width_cm-1": 20, "percent_of_modes": [0, 3, 7, 10, 8, 3, 3, 3, 3, 7, 3, 7, 13, 8, 7, 6, 8]}, "mean_frequency_cm-1": 192, "mean_frequency_by_element_cm-1": {"Zr": 153, "Sn": 89, "S": 239}, "debye_temperature_of_the_mean_frequency_K": 368, "widest_gap_cm-1": 0, "zero_point_energy_meV_per_atom": 35.7, "vibrational_free_energy_meV_per_atom": {"50 K": 35, "100 K": 31, "200 K": 12, "298 K": -17, "600 K": -147, "1000 K": -379}, "vibrational_entropy_J_per_K_mol_atoms": {"50 K": 4.4, "100 K": 11.5, "200 K": 23.7, "298 K": 32.5, "600 K": 49.1, "1000 K": 61.7}, "isochoric_heat_capacity_J_per_K_mol_atoms": {"50 K": 6.8, "100 K": 13.9, "200 K": 20.8, "298 K": 22.9, "600 K": 24.4, "1000 K": 24.7}, "isochoric_specific_heat_at_298_K_J_per_g_K": 0.374, "mean_on_site_force_constant_N_per_m": {"Zr": 166, "Sn": 84, "S": 117}, "rms_displacement_along_one_axis_at_298_K_Å": {"Zr": 0.102, "Sn": 0.138, "S": 0.106}, "rms_displacement_along_one_axis_at_0_K_Å": {"Zr": 0.041, "Sn": 0.047, "S": 0.052}, "rms_displacement_by_axis_at_298_K_Å": {"Zr": {"a": 0.105, "b": 0.087, "c": 0.111}, "Sn": {"a": 0.123, "b": 0.112, "c": 0.172}, "S": {"a": 0.114, "b": 0.096, "c": 0.106}}}, "measured": ["Measured: highest zone-centre phonon 331.5 cm⁻¹ (single crystal, 5 K, Raman)."], "ground_state": {"method": "r²SCAN+rVV10", "program": "dft", "energy_above_hull_meV_per_atom": 0, "magnetic_order": "none"}, "notes_on_the_results": {"notes": ["The zone's boundary is listed only where a wave doubles the cell. The softest mode there has 40% of its kinetic energy on Sn, 30% on Zr and 30% on S, and moves the atoms mostly along b.", "The spectrum has no gap wider than 6 cm⁻¹."]}, "run_times": {"this_property": ["r²SCAN+rVV10 single point, 83 runs: from 12 s (20 atoms, 64 k-points) to 81 s (40 atoms, 32 k-points) on 16 vCPUs, summing to 45 min.", "r²SCAN+rVV10 single point, 32 runs (80 atoms, 16 k-points): 49 s to 3.4 min each on 16 vCPUs, summing to 39 min.", "r²SCAN DFPT permittivity and Born charges with their ground state (20 atoms, 60 k-points, further k-points of its own for the field's response): 95 s on 16 vCPUs (AMD EPYC).", "phonopy, phonon spectrum and thermal properties from given force constants (20 atoms): 3 s on 4 vCPUs (AMD EPYC).", "phonopy, phonon density of states from given force constants (20 atoms): 2 s on 4 vCPUs (AMD EPYC).", "phonopy, phonon dispersion from given force constants (20 atoms): 2 s on 4 vCPUs (AMD EPYC).", "Together these used 23 vCPU-hours."]}}